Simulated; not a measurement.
{"formula": "SnIrTe", "space_group": "P2_1/c", "property": "electric field gradients and quadrupole couplings", "method": {"name": "r²SCAN", "program": "dft", "known_error": "These runs use's own PAW data, which differ from the ground state's."}, "notes": ["The gradients are for atoms at rest. Vzz is the tensor's principal value of largest size. A coupling is the size of eQVzz/h, for the isotope's tabulated quadrupole moment Q (Stone, IAEA, INDC(NDS)-0833, 2021).", "Spin–orbit coupling is left out, which can move the gradients at and beside Sn, Ir and Te. In our tests it moved some heavy elements' by next to nothing, and Bi's in Bi₂Se₃ by over half."], "caution": "The crystal's structure or ground state is in some doubt; see the notes after the results.", "structure": {"cell": {"a": 6.692, "b": 6.634, "c": 6.822, "beta": 115.48}, "sites": [["Sn", "4e", 0.1516, 0.1512, 0.3328], ["Ir", "4e", 0.2343, 0.5025, 0.2126], ["Te", "4e", 0.3449, 0.6271, 0.6254]], "relaxed_in": "r²SCAN", "starting_structure": "a calculated one from the Alexandria database"}, "values": {"sites": {"Sn": {"Vzz_1e21_V_per_m2": -33.0, "asymmetry": 0.27}, "Ir": {"Vzz_1e21_V_per_m2": 14.1, "asymmetry": 0.22, "Vzz_axis": "at 88° to its shortest bond (to Sn)", "isotope": "191Ir", "quadrupole_coupling_size_MHz": 278, "highest_NQR_line_MHz": 140}, "Te": {"Vzz_1e21_V_per_m2": -12.8, "asymmetry": 0.57}}}, "ground_state": {"method": "r²SCAN", "program": "dft", "energy_above_hull_meV_per_atom": 2, "magnetic_order": "none"}, "notes_on_the_results": {"notes": ["By Löwdin's projections in the DFT code, Ir's d orbitals hold 8.19 electrons, and dxy + dx²−y² − (dxz + dyz)/2 − dz² is +0.05, with z along the axis of Vzz. These counts move charge from anions to cations, so they compare only between sites with like neighbours, and to about 0.03 electron. A positive imbalance makes Vzz more positive, but uneven p orbitals, which aren't counted, often outweigh it.", "The gradient at Ir is less sure than the known error says.", "The remaining notes are on the crystal's structure and ground state.", "Without spin–orbit coupling, a narrow gap in r²SCAN of a compound of Sb, Te, Hg or Tl can be too wide as well as too narrow."]}, "run_times": {"this_property": ["r²SCAN single point with electric field gradients (12 atoms, 150 k-points): 19 s on 4 vCPUs (Intel Xeon).", "r²SCAN single point (12 atoms, 150 k-points): 33 s on 4 vCPUs (AMD EPYC).", "Together these used 3.5 vCPU-minutes."]}}